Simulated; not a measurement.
{"material": "Ti₂Pd₃ on Ge(001)", "family": "metallic compounds on silicon and germanium", "design": {"semiconductor": "Ge", "face": "(001)", "contact": "Ti2Pd3"}, "name": "Ti₂Pd₃ on Ge(001)", "semiconductor": "Ge", "semiconductor_face": "(001)", "contact": "Ti2Pd3", "contact_structure": "relaxed from COD 1522188", "contact_space_group": "Cmcm", "spin": "none, so any magnetic order is left out", "terminating_element": null, "segregated_element": null, "method": "Periodic cells of alternating semiconductor and contact, each with two interfaces and its own orientation of the contact, which takes the strain. The learned potential PET-MAD chose each cell's endings and arrangement. Our DFT code then relaxed all but the semiconductor's middle in r²SCAN (PAW, 480 eV). A barrier joins r²SCAN's Fermi level to the bulk's HSE06 band edges through the electrostatic potential in that middle, with spin–orbit coupling in the valence edge. It and the interface energy are means of the cell's two interfaces. The interface energy is against the bulk semiconductor and the strained contact, whose strain energy is the learned potential's, at the chemical potentials given, which are in the middle of any range that is left free, and against the pure element for any added atoms. That with no reservoir has each cell at the potentials that favour it least, of those that the two crystals allow. A relaxation has settled once its forces are under 0.12 eV/Å and the next step promises under 0.03 eV, or once they are under 0.35 eV/Å and two steps have gained under 0.03 eV.", "check_against_measurements": {"summary": "This method failed its comparison with measurements on such contacts. Against published barriers of 12 compound contacts on Si and Ge, half of them sputtered nitrides and most with one reading, it was 0.30 eV off (root mean square). The difference between two contacts was 0.36 eV off, which is worse than the 0.26 eV of predicting none, and had the right sign in only 7 of 18 pairs that differ by 0.2 eV or more. Three of the nitrides, including the worst miss, had an amorphous layer at the interface, which the calculation lacks, but it fails without them too. SiGe and interface energies are unchecked. So these values are this method's, and aren't known to be a real contact's.", "properties": {}}, "known_limit": "In the comparison with measurements, six of the seven contacts on Ge whose electron barriers were calculated under 0.35 eV measure 0.49 to 0.60 eV. So a low calculated electron barrier on Ge, or a high one for holes, is probably not a real contact's.", "notes": ["every interface is clean and at 0 K; the search lets the outer 3 to 4 Å of each crystal mix, which for a reactive metal can take up most or all of the contact, as that may be only 11 Å thick", "the search is short and can miss the lowest arrangement, and the barriers have no image lowering or band bending", "the k-mesh is shifted to leave out the zone's centre, so states at a band's very edge aren't sampled; a negative barrier means that the Fermi level lies in the band, and its size is rough", "VASP supplied the band edges' small steps from the k-mesh to the true extrema, and the spin–orbit shift"], "caution": "Some of these results are doubtful; see the notes after them.", "electron_barrier_eV": 0.62, "hole_barrier_eV": 0.03, "hse06_band_gap_eV": 0.65, "interface_energy_J_per_m2": 0.3, "interface_energy_with_no_reservoir_J_per_m2": 0.79, "values_are": "means over the cells", "cells_without_a_result": 0, "barrier_standard_error_eV": 0.14, "barrier_standard_error_is": "from the 0.14 eV by which such a contact's cells usually scatter", "chemical_potentials_against_the_elements_eV": {"Ge": 0.0, "Ti": -0.79, "Pd": -0.52}, "cells": [{"contact_face": "(100)", "contact_strains_percent": [-2.4, -4.4], "area_angstrom2": 80.5, "formula": "Ge89Pd59Ti33", "electron_barrier_eV": 0.62, "hole_barrier_eV": 0.03, "interface_energy_J_per_m2": 0.3, "rough_electron_barriers_at_the_semiconductors_upper_and_lower_faces_from_the_field_in_its_middle_eV": [0.55, 0.69], "k_mesh": [4, 4, 1], "largest_force_eV_per_angstrom": 0.068, "relaxation_settled": true, "thickest_mixed_layer_angstrom": 3.8, "contact_atoms": 92, "contact_atoms_over_3.6_angstrom_from_the_semiconductors": 48, "structure_from_the_learned_potential": {"lattice_angstrom": [[4.013, 8.027, 0.0], [-8.027, 4.013, 0.0], [1.474, -0.234, 41.685]], "species": ["Pd", "Pd", "Pd", "Pd", "Pd", "Pd", "Pd", "Pd", "Ti", "Ti", "Ti", "Ti", "Ti", "Ti", "Ti", "Ti", "Ge", "Ge", "Ge", "Ge", "Pd", "Pd", "Pd", "Pd", "Pd", "Pd", "Pd", "Pd", "Ge", "Ge", "Ge", "Ge", "Ge", "Ge", "Ti", "Pd", "Ge", "Ge", "Ge", "Ge", "Ge", "Ge", "Ge", "Ge", "Ge", "Ge", "Ge", "Ge", "Ge", "Ge", "Ge", "Ge", "Ge", "Ge", "Ge", "Ge", "Ge", "Ge", "Ge", "Ge", "Ge", "Ge", "Ge", "Ge", "Ge", "Ge", "Ge", "Ge", "Ge", "Ge", "Ge", "Ge", "Ge", "Ge", "Ge", "Ge", "Ge", "Ge", "Ge", "Ge", "Ge", "Ge", "Ge", "Ge", "Ge", "Ge", "Ge", "Ge", "Ge", "Ge", "Ge", "Ge", "Ge", "Ge", "Ge", "Ge", "Ge", "Ge", "Ge", "Ge", "Ge", "Ge", "Ge", "Ge", "Ge", "Ge", "Ge", "Ge", "Ge", "Pd", "Ge", "Pd", "Pd", "Pd", "Ge", "Pd", "Pd", "Ge", "Ge", "Pd", "Pd", "Ge", "Pd", "Pd", "Ge", "Ti", "Ti", "Ti", "Ti", "Ti", "Ti", "Ti", "Ti", "Pd", "Pd", "Pd", "Pd", "Pd", "Pd", "Pd", "Pd", "Pd", "Pd", "Pd", "Pd", "Pd", "Pd", "Pd", "Pd", "Ti", "Ti", "Ti", "Ti", "Ti", "Ti", "Ti", "Ti", "Pd", "Pd", "Pd", "Pd", "Pd", "Pd", "Pd", "Pd", "Ti", "Ti", "Ti", "Ti", "Ti", "Ti", "Ti", "Ti", "Pd", "Pd", "Pd", "Pd", "Pd", "Pd", "Pd", "Pd"], "cartesian_positions_angstrom": [[1.372, 5.195, -16.756], [-2.285, 6.995, -16.703], [0.569, 7.906, -16.758], [-4.588, 3.208, -16.666], [-5.513, 5.917, -16.704], [-3.257, 10.31, -16.634], [-1.379, 4.301, -16.683], [-0.198, 0.974, -16.671], [-2.406, 2.048, -15.862], [-4.436, 8.135, -15.879], [-1.358, 9.055, -15.487], [0.552, 3.118, -15.466], [2.672, 7.103, -15.395], [-3.52, 5.09, -15.284], [-6.392, 4.107, -14.809], [-0.421, 6.089, -14.797], [-2.772, 7.298, -14.099], [2.002, 4.99, -14.048], [0.874, 8.392, -13.998], [-1.761, 3.696, -14.005], [-5.424, 6.513, -13.893], [-4.184, 2.715, -13.865], [-3.421, 9.786, -13.792], [-0.611, 1.313, -13.783], [0.239, 3.98, -12.694], [-1.064, 8.259, -12.466], [2.152, 6.892, -12.441], [-2.266, 5.578, -12.399], [-4.744, 4.67, -12.254], [-3.4, 11.676, -12.114], [0.077, 6.068, -11.283], [-0.05, 2.012, -11.271], [-4.3, 2.248, -11.27], [-3.234, 7.622, -11.258], [-5.71, 8.149, -11.139], [-2.59, 9.958, -10.28], [-5.863, 5.79, -10.063], [2.807, 6.337, -9.974], [-2.134, 2.046, -9.964], [-1.869, 5.98, -9.788], [-6.082, 3.778, -8.647], [-5.978, 8.055, -8.573], [-2.058, 8.179, -8.584], [2.046, 8.125, -8.492], [-2.035, 3.951, -8.456], [-0.022, 8.031, -7.153], [-4.093, 3.975, -7.13], [0.029, 4.02, -7.122], [-4.016, 8.02, -7.088], [-7.991, 4.075, -7.083], [0.001, 10.018, -5.686], [-4.027, 5.997, -5.693], [-4.017, 10.052, -5.689], [0.02, 2.041, -5.663], [-0.002, 6.033, -5.699], [2.007, 6.02, -4.257], [-2.007, 2.007, -4.257], [-2.007, 6.02, -4.257], [-2.007, 10.033, -4.257], [-6.02, 6.02, -4.257], [2.007, 8.027, -2.838], [-2.007, 4.013, -2.838], [-2.007, 8.027, -2.838], [-6.02, 4.013, -2.838], [-6.02, 8.027, -2.838], [-4.013, 8.027, -1.419], [0.0, 0.0, -1.419], [0.0, 4.013, -1.419], [0.0, 8.027, -1.419], [-4.013, 4.013, -1.419], [-4.013, 10.033, 0.0], [0.0, 2.007, 0.0], [0.0, 6.02, 0.0], [0.0, 10.033, 0.0], [-4.013, 6.02, 0.0], [-2.007, 6.02, 1.419], [-2.007, 10.033, 1.419], [-6.02, 6.02, 1.419], [2.007, 6.02, 1.419], [-2.007, 2.007, 1.419], [-2.007, 8.027, 2.838], [-6.02, 4.013, 2.838], [-6.02, 8.027, 2.838], [2.007, 8.027, 2.838], [-2.007, 4.013, 2.838], [0.0, 4.013, 4.257], [0.0, 8.027, 4.257], [-4.013, 4.013, 4.257], [-4.013, 8.027, 4.257], [0.0, 0.0, 4.257], [-0.035, 6.001, 5.685], [-0.008, 10.043, 5.687], [-4.036, 6.026, 5.684], [-3.972, 10.016, 5.689], [-0.001, 2.025, 5.693], [2.011, 5.92, 7.053], [-6.026, 5.995, 7.129], [-2.019, 2.109, 7.112], [-2.054, 5.972, 7.133], [-1.975, 10.092, 7.168], [2.132, 7.998, 8.288], [-1.966, 8.008, 8.506], [-5.874, 4.072, 8.65], [1.932, 3.952, 8.622], [-2.216, 4.065, 8.719], [0.209, 7.694, 9.745], [-4.007, 11.922, 9.851], [-4.0, 8.288, 9.993], [-0.133, 4.01, 10.121], [-4.107, 4.304, 10.304], [-3.476, 1.973, 10.694], [-5.573, 6.839, 11.242], [1.018, 5.918, 11.254], [-1.775, 8.385, 11.231], [-0.734, 1.801, 11.325], [-3.968, 10.227, 11.559], [-1.879, 5.371, 11.625], [-4.134, 5.454, 12.666], [-1.749, 10.288, 12.786], [-6.931, 4.678, 12.792], [0.144, 3.71, 12.856], [-0.56, 6.993, 12.874], [-3.03, 2.907, 12.899], [2.073, 8.016, 12.882], [-5.374, 8.768, 12.927], [-3.013, 7.865, 13.774], [-1.846, 4.926, 14.302], [-4.036, 10.804, 14.326], [-0.92, 1.856, 14.326], [-5.915, 6.681, 14.378], [0.08, 8.976, 14.469], [1.029, 5.909, 14.563], [-4.947, 3.845, 14.655], [-2.129, 9.691, 15.577], [-3.79, 5.955, 15.612], [-4.955, 8.746, 15.675], [-1.13, 7.01, 15.62], [0.147, 3.797, 15.724], [-2.807, 2.964, 15.712], [-7.107, 4.769, 15.736], [2.135, 7.927, 15.756], [-3.92, 10.719, 17.406], [0.041, 8.959, 17.329], [-5.847, 6.687, 17.364], [-1.853, 4.945, 17.4], [-3.008, 7.843, 17.497], [0.953, 5.963, 17.318], [-4.979, 3.786, 17.337], [-0.975, 1.926, 17.436], [-5.09, 8.827, 18.64], [-0.965, 6.959, 18.752], [-7.019, 4.792, 18.612], [-2.954, 2.913, 18.721], [-1.924, 9.806, 18.777], [2.099, 7.884, 18.593], [-3.895, 5.764, 18.777], [0.16, 3.861, 18.621], [-3.309, 7.941, 20.321], [1.09, 6.017, 20.276], [-5.24, 3.905, 20.284], [-0.872, 1.875, 20.3], [-4.022, 10.812, 20.314], [0.371, 8.829, 20.304], [-6.002, 6.695, 20.305], [-1.655, 4.765, 20.278], [-1.913, 9.788, 21.825], [2.132, 7.876, 22.009], [-3.951, 5.83, 21.901], [0.112, 3.849, 21.93], [-5.043, 8.87, 22.001], [-1.028, 6.938, 21.801], [-7.008, 4.824, 22.005], [-2.948, 2.888, 21.833], [-2.98, 7.866, 23.256], [0.914, 5.93, 23.092], [-4.946, 3.784, 23.095], [-0.989, 1.933, 23.272], [-3.833, 10.782, 23.277], [0.082, 8.883, 23.26], [-5.962, 6.821, 23.289], [-1.945, 4.879, 23.215]]}, "structure_relaxed_in_r2scan": {"lattice_angstrom": [[4.013, 8.027, 0.0], [-8.027, 4.013, 0.0], [1.459, -0.24, 41.585]], "species": ["Pd", "Pd", "Pd", "Pd", "Pd", "Pd", "Pd", "Pd", "Ti", "Ti", "Ti", "Ti", "Ti", "Ti", "Ti", "Ti", "Ge", "Ge", "Ge", "Ge", "Pd", "Pd", "Pd", "Pd", "Pd", "Pd", "Pd", "Pd", "Ge", "Ge", "Ge", "Ge", "Ge", "Ge", "Ti", "Pd", "Ge", "Ge", "Ge", "Ge", "Ge", "Ge", "Ge", "Ge", "Ge", "Ge", "Ge", "Ge", "Ge", "Ge", "Ge", "Ge", "Ge", "Ge", "Ge", "Ge", "Ge", "Ge", "Ge", "Ge", "Ge", "Ge", "Ge", "Ge", "Ge", "Ge", "Ge", "Ge", "Ge", "Ge", "Ge", "Ge", "Ge", "Ge", "Ge", "Ge", "Ge", "Ge", "Ge", "Ge", "Ge", "Ge", "Ge", "Ge", "Ge", "Ge", "Ge", "Ge", "Ge", "Ge", "Ge", "Ge", "Ge", "Ge", "Ge", "Ge", "Ge", "Ge", "Ge", "Ge", "Ge", "Ge", "Ge", "Ge", "Ge", "Ge", "Ge", "Ge", "Ge", "Pd", "Ge", "Pd", "Pd", "Pd", "Ge", "Pd", "Pd", "Ge", "Ge", "Pd", "Pd", "Ge", "Pd", "Pd", "Ge", "Ti", "Ti", "Ti", "Ti", "Ti", "Ti", "Ti", "Ti", "Pd", "Pd", "Pd", "Pd", "Pd", "Pd", "Pd", "Pd", "Pd", "Pd", "Pd", "Pd", "Pd", "Pd", "Pd", "Pd", "Ti", "Ti", "Ti", "Ti", "Ti", "Ti", "Ti", "Ti", "Pd", "Pd", "Pd", "Pd", "Pd", "Pd", "Pd", "Pd", "Ti", "Ti", "Ti", "Ti", "Ti", "Ti", "Ti", "Ti", "Pd", "Pd", "Pd", "Pd", "Pd", "Pd", "Pd", "Pd"], "cartesian_positions_angstrom": [[1.435, 5.183, -16.683], [-2.276, 6.973, -16.67], [0.571, 7.885, -16.678], [-4.529, 3.188, -16.616], [-5.476, 5.947, -16.613], [-3.24, 10.299, -16.601], [-1.372, 4.258, -16.621], [-0.188, 1.001, -16.599], [-2.382, 2.027, -15.767], [-4.397, 8.13, -15.832], [-1.335, 9.064, -15.438], [0.592, 3.117, -15.371], [2.708, 7.12, -15.33], [-3.509, 5.068, -15.195], [-6.36, 4.114, -14.722], [-0.394, 6.074, -14.691], [-2.712, 7.293, -14.072], [2.004, 4.998, -13.999], [0.883, 8.356, -13.944], [-1.712, 3.711, -13.976], [-5.322, 6.598, -13.763], [-4.117, 2.661, -13.795], [-3.46, 9.774, -13.822], [-0.599, 1.325, -13.722], [0.251, 4.007, -12.625], [-1.057, 8.255, -12.421], [2.199, 6.881, -12.376], [-2.23, 5.562, -12.347], [-4.718, 4.615, -12.302], [-3.303, 11.675, -12.14], [0.107, 6.137, -11.253], [-0.051, 1.994, -11.276], [-4.286, 2.227, -11.195], [-3.264, 7.57, -11.249], [-5.738, 8.15, -11.052], [-2.606, 9.942, -10.277], [-5.823, 5.728, -10.156], [2.799, 6.335, -9.93], [-2.108, 2.045, -9.928], [-1.82, 5.989, -9.755], [-6.084, 3.778, -8.647], [-6.01, 8.082, -8.528], [-2.055, 8.198, -8.569], [2.036, 8.118, -8.45], [-2.042, 3.963, -8.431], [-0.038, 8.016, -7.127], [-4.108, 3.962, -7.121], [0.011, 4.019, -7.086], [-4.017, 8.019, -7.082], [-7.982, 4.064, -7.069], [0.003, 10.013, -5.677], [-4.036, 5.988, -5.694], [-4.018, 10.048, -5.679], [0.024, 2.027, -5.65], [-0.007, 6.026, -5.68], [2.007, 6.02, -4.257], [-2.007, 2.007, -4.257], [-2.007, 6.02, -4.257], [-2.007, 10.033, -4.257], [-6.02, 6.02, -4.257], [2.007, 8.027, -2.838], [-2.007, 4.013, -2.838], [-2.007, 8.027, -2.838], [-6.02, 4.013, -2.838], [-6.02, 8.027, -2.838], [-4.013, 8.027, -1.419], [0.0, 0.0, -1.419], [0.0, 4.013, -1.419], [0.0, 8.027, -1.419], [-4.013, 4.013, -1.419], [-4.013, 10.033, 0.0], [0.0, 2.007, 0.0], [0.0, 6.02, 0.0], [0.0, 10.033, 0.0], [-4.013, 6.02, 0.0], [-2.007, 6.02, 1.419], [-2.007, 10.033, 1.419], [-6.02, 6.02, 1.419], [2.007, 6.02, 1.419], [-2.007, 2.007, 1.419], [-2.007, 8.027, 2.838], [-6.02, 4.013, 2.838], [-6.02, 8.027, 2.838], [2.007, 8.027, 2.838], [-2.007, 4.013, 2.838], [0.0, 4.013, 4.257], [0.0, 8.027, 4.257], [-4.013, 4.013, 4.257], [-4.013, 8.027, 4.257], [0.0, 0.0, 4.257], [-0.034, 6.002, 5.676], [-0.016, 10.043, 5.681], [-4.036, 6.028, 5.666], [-3.969, 10.015, 5.692], [0.004, 2.026, 5.676], [2.009, 5.939, 7.043], [-6.025, 6.01, 7.105], [-2.017, 2.113, 7.08], [-2.057, 5.974, 7.108], [-1.976, 10.114, 7.175], [2.125, 8.021, 8.273], [-1.962, 8.006, 8.475], [-5.886, 4.11, 8.643], [1.92, 3.961, 8.606], [-2.206, 4.056, 8.675], [0.214, 7.699, 9.739], [-4.02, 11.963, 9.843], [-4.003, 8.373, 9.932], [-0.14, 3.99, 10.132], [-4.079, 4.362, 10.259], [-3.535, 2.009, 10.663], [-5.528, 6.852, 11.211], [1.013, 5.92, 11.248], [-1.784, 8.327, 11.183], [-0.806, 1.818, 11.388], [-3.964, 10.257, 11.537], [-1.852, 5.344, 11.594], [-4.1, 5.479, 12.635], [-1.761, 10.228, 12.747], [-6.92, 4.64, 12.757], [0.198, 3.719, 12.843], [-0.574, 6.968, 12.884], [-2.983, 2.877, 12.876], [2.094, 8.0, 12.871], [-5.336, 8.786, 12.91], [-3.001, 7.84, 13.774], [-1.866, 4.932, 14.28], [-4.02, 10.785, 14.323], [-0.902, 1.844, 14.328], [-5.91, 6.694, 14.332], [0.097, 8.921, 14.451], [1.053, 5.9, 14.534], [-4.938, 3.813, 14.554], [-2.06, 9.713, 15.565], [-3.829, 5.91, 15.614], [-4.916, 8.737, 15.642], [-1.098, 6.957, 15.63], [0.112, 3.804, 15.674], [-2.82, 2.929, 15.678], [-7.032, 4.775, 15.685], [2.127, 7.909, 15.727], [-3.913, 10.764, 17.369], [0.054, 8.919, 17.344], [-5.903, 6.75, 17.346], [-1.888, 4.897, 17.407], [-2.956, 7.855, 17.465], [0.992, 5.906, 17.315], [-4.942, 3.787, 17.328], [-0.939, 1.876, 17.402], [-5.02, 8.846, 18.613], [-0.946, 6.908, 18.733], [-6.97, 4.806, 18.615], [-2.935, 2.864, 18.698], [-1.926, 9.834, 18.744], [2.103, 7.851, 18.596], [-3.929, 5.818, 18.712], [0.118, 3.834, 18.617], [-3.238, 7.956, 20.278], [1.104, 5.878, 20.239], [-5.156, 3.909, 20.251], [-0.874, 1.804, 20.258], [-4.007, 10.857, 20.292], [0.362, 8.794, 20.281], [-6.018, 6.826, 20.284], [-1.705, 4.753, 20.266], [-1.908, 9.829, 21.826], [2.115, 7.844, 21.96], [-3.944, 5.855, 21.825], [0.077, 3.817, 21.912], [-4.986, 8.866, 21.958], [-0.963, 6.887, 21.809], [-6.974, 4.844, 21.93], [-2.935, 2.84, 21.829], [-2.947, 7.86, 23.189], [0.983, 5.858, 23.064], [-4.92, 3.835, 23.055], [-0.957, 1.857, 23.227], [-3.847, 10.833, 23.239], [0.079, 8.863, 23.221], [-5.941, 6.828, 23.24], [-1.975, 4.865, 23.16]]}}], "notes_on_the_results": {"notes": ["at hole barriers under 0.02 eV the Fermi level is inside r²SCAN's own valence band, whose holes may hold the barrier up", "in its cell the two crystals have mixed, so the interface isn't abrupt: the barrier there is that of the mixed layer found, and not of the contact's own crystal and face, and the interface energy includes the heat of that reaction, as far as this thin cell and short search let it go", "the search could add or remove atoms at the chemical potentials given, as if from a reservoir, and the interface energy includes what that gained; had the two crystals been their only source, with pure elements left over, the same cells would give 0.79 J/m², or less if those elements reacted in turn"]}, "run_times": ["structure search with the learned potential PET-MAD (181 atoms): 1,158 s on 16 vCPUs (AMD EPYC).", "r²SCAN relaxation in our DFT code (181 atoms): 470 s on 16 vCPUs (AMD EPYC).", "r²SCAN single point in our DFT code (181 atoms): 717 s on 60 vCPUs (AMD EPYC)."]}